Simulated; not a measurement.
{"formula": "CaRuBO5", "space_group": "C2/c", "property": "magnetic ground state among collinear orders", "method": {"name": "r²SCAN", "program": "dft", "known_error": "On insulators without a U in our tests, it told rightly whether a magnet has a net moment or is an antiferromagnet in 124 of 135, missed measured ordered moments by 0.4 μB on average, and gave an order to 9 of 22 that really have none. Its competing phases and elements may have used any of our builds. Put on one zero, their energies agreed within 0.13 meV per atom in nine of ten, but about one magnetic run in fifty ended in another state."}, "notes": ["The moments are spins alone, and a site's is that within a sphere whose radius is about 0.4 of its atom's shortest bond. That holds only a third to three quarters of a 4d or 5d ion's spin.", "A label such as O2 counts that element's sites, in the structure's order."], "caution": "Some of these results are doubtful; see the notes after them.", "structure": {"cell": {"a": 6.307, "b": 8.358, "c": 6.933, "beta": 114.68}, "sites": [["Ca", "4e", 0, 0.3449, 0.25], ["Ru", "4a", 0, 0, 0], ["B", "4e", 0, 0.6895, 0.25], ["O", "4e", 0, 0.0773, 0.25], ["O", "8f", 0.1032, 0.2138, 0.6318], ["O", "8f", 0.1762, 0.4212, 0.9083]], "relaxed_in": "r²SCAN", "starting_structure": "a calculated one from the Alexandria database"}, "values": {"magnetic_order": "antiferromagnetic", "kind_of_order_is_decided_in_this_method": true, "net_moment_μB_per_formula_unit": 0.0, "site_moments_μB": {"Ru": [1.27, -1.27], "O2": [0.07, -0.07], "O3": [0.08, -0.08]}, "list_of_orders": [{"order": "the ground state's order (spins opposed in all of the Ru–Ru pairs at 3.45 Å, all at 5.24 Å and none at 5.51 Å)", "energy_meV_per_magnetic_atom": -179}, {"order": "spins opposed in all of the Ru–Ru pairs at 3.45 Å, half at 5.24 Å and half at 5.51 Å", "energy_meV_per_magnetic_atom": -154}, {"order": "spins opposed in all of the Ru–Ru pairs at 3.45 Å, none at 5.24 Å and all at 5.51 Å", "energy_meV_per_magnetic_atom": -147}, {"order": "spins opposed in half of the Ru–Ru pairs at 3.45 Å, all at 5.24 Å and half at 5.51 Å", "energy_meV_per_magnetic_atom": -104}, {"order": "parallel spins", "energy_meV_per_magnetic_atom": 0}]}, "ground_state": {"method": "r²SCAN", "program": "dft", "energy_above_hull_meV_per_atom": 70}, "notes_on_the_results": {"notes": ["By their coarse meshes of k-points, the list's energies can be several meV off.", "Spins are opposed in all of the Ru–Ru pairs at 3.47 Å. The spins form alternating (1 0 −1) layers, 2.8 Å apart.", "This is the lowest state found from 11 collinear starts. The list's distances and energies, per Ru, are from rougher runs with fewer k-points, on the structure relaxed from parallel spins. With the two compared states relaxed and with the full k-points, this state lies 185 meV per Ru below parallel spins. The list leaves out further states, from −90 up. In the list, the state at 0 is a metal.", "Without a U, the gap in r²SCAN of a compound with moments on an open d shell can be several times too narrow.", "The ground state leaves out spin–orbit coupling, which is strong on Ru, and can change or remove the moments, and with them the order and any gap."]}}